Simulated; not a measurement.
{"formula": "PbAlAtO6", "space_group": "P312", "property": "spin–orbit splittings at the band edges", "method": {"name": "r²SCAN with spin–orbit coupling", "program": "dft", "known_error": "In our tests on 11 semiconductors with no atom heavier than tellurium, r²SCAN's split-off energies were typically 5% under the measured ones (in Carrier and Wei, arXiv:cond-mat/0403409), while its gaps are usually too narrow, and its spin splittings have had only one test against measurement (Sakano et al., arXiv:1205.3005)."}, "notes": ["The bands, and so the gap, were made self-consistent with spin–orbit coupling, with no atom moved.", "Coordinates of k are in the reciprocal axes of the conventional cell.", "The remaining notes are on the crystal's structure and ground state.", "Nearly all the compounds of At from which the hull is built are copies of like elements' compounds, so a missing competing phase is likelier than usual.", "Spin–orbit coupling, left out unless a result names it, is strong in At. In our r²SCAN tests it raised four astatides' formation energies by 0.2 eV per At atom, lowered KAtF₄'s by as much, and narrowed the astatides' gaps by up to 0.9 eV."], "caution": "Some of these results are doubtful; see the notes after them.", "structure": {"cell": {"a": 5.199, "c": 5.437}, "sites": [["Pb", "1a", 0, 0, 0], ["Al", "1d", "1/3", "2/3", 0.5], ["At", "1f", "2/3", "1/3", 0.5], ["O", "6l", 0.0117, 0.3864, 0.7021]], "relaxed_in": "r²SCAN", "starting_structure": "a guess, made by putting other elements into another crystal's structure, with its cell estimated from like compounds, by learned potentials and a fit to DFT's volumes"}, "values": {"r²SCAN_gap_without_the_coupling_eV": 0.58, "r²SCAN_gap_with_the_coupling_eV": 0.58, "valence_top_at": "near k = (0.67, −0.33, 0.16)", "conduction_bottom_at": "near k = (0.01, 0, 0.5)", "valence_spin_splitting_meV": 5, "conduction_spin_splitting_meV": 2, "conduction_spin_splitting_coefficient_α_eV_Å": 0.1}, "ground_state": {"method": "r²SCAN", "program": "dft", "energy_above_hull_meV_per_atom": 132, "magnetic_order": "none"}, "notes_on_the_results": {"notes": ["r²SCAN's gap with the coupling, 0.58 eV, is well under HSE06's with spin–orbit coupling, 1.31, which can make the spin splittings many times too large.", "Without the coupling, neither edge is a threefold level that lies clear of the other bands, so no split-off energy is given.", "Spins at the valence edge: the band's two branches lie 4.8 meV apart. The edge is a valley away from the k-points at which time reversal makes them meet, so it has no linear coefficient. Of such points the band comes nearest to the edge at A, 258 meV lower, near which its branches part by 2αk, with α of 0.11 eV Å across [0 0 1] and 0.07 along it.", "Spins at the conduction edge: the band's two branches lie 1.5 meV apart. The edge lies 0.007 Å⁻¹ from A, where time reversal makes them meet, and under 1 meV lower than the band there. Near A they part by 2αk, with a linear coefficient α of 0.10 eV Å across [0 0 1] and 0.08 along it. The spins point towards the point or away from it, in a radial pattern, one way where k lies along [0 0 1] and the other way where it lies across that. Their component along any one axis makes up at most 39% of their squared length, with each direction of k weighted by its splitting squared. Rashba's pattern makes up 0% of the spins' squared length, with the same weights.", "The remaining notes are on the crystal's structure and ground state.", "At its size, the gap in r²SCAN is typically 20 to 40% too narrow, by our tests, and can be under half the real one."]}, "run_times": {"this_property": ["r²SCAN+SOC single point with band energies (9 atoms, 150 k-points, with a search for the band edges over many further k-points): 47 s on 16 vCPUs (Intel Xeon)."]}}